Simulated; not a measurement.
{"property": "binding energies and charge levels of a defect pair", "host": "β-Ga₂O₃", "formula": "Ga2O3", "space_group": "C2/m", "defect": "Hf on a site of Ga next to Zr on a site of Ga", "symbol": "Hf_Ga–Zr_Ga", "method": "The defects' values and the gaps are calculated by DFT, and not measured. The main ones are the hybrid HSE06's, with PBE0's and r²SCAN's beside them where those were obtained. The program is the DFT code, a plane-wave PAW code, at 420 eV, with one mean-value k-point in each supercell. In every functional the cell is held at r²SCAN's lattice, and the host's sites and the distances between them are r²SCAN's. At each charge r²SCAN relaxed many starts in the small cell (sites, bonds made or broken, spins and random moves), and the best of those in the main cell. HSE06 then relaxed the best few at the charges that might be stable, with further starts where a carrier might settle on one atom. PBE0, whose gap is wider, relaxed HSE06's lowest states again. Charged cells have Kumagai and Oba's correction (Phys. Rev. B 89, 195205), by our own code, with the static permittivity. Band edges are the perfect crystal's in the same functional, a hybrid's from a coarse mesh plus r²SCAN's change to a fine one, and they aren't shifted to the measured gap. As a check of the size, r²SCAN's lowest structures were relaxed again in the large cell. There is no spin–orbit coupling, dispersion term or vibrational energy. Each run's spin is collinear and fixed. Open shells with no net spin were tried only on dangling bonds in a covalent crystal, or where some moments had turned over by themselves. Holes on separate anions were mostly tried only with parallel spins, so their net spin is undecided.", "known_error": "Against 60 measured levels of pairs, most of them in Si and none a deep one in an oxide, this method's HSE06 missed by 0.09 eV on average and by at most 0.42, so close levels or spins may be in the wrong order, and 14 of the 60 came out metastable or at or beyond a band's edge. Against 18 measured binding energies HSE06 missed by 0.21 eV on average and by at most 0.74, nearly always binding too strongly. Other functionals' values weren't checked against measurements. Levels in wide-gap oxides and nitrides are probably less sure, since they move with the share of exact exchange. The large cell moved about 95% of r²SCAN's levels and bindings by 0.09 eV or less, though it tends to move a layered host's further. Searching 61 defects again, with three times the random moves, found a lower state in HSE06 for 5 of them, by 0.2 to 0.5 eV, and at 7 of 183 stable charges.", "definitions": "The two parts are nearest neighbours of their kinds of site, and an interstitial lies beside its partner or on an atom beside it. A binding energy is the separate parts' energy less the pair's, so it's positive where they attract. At a fixed charge the parts share it in the cheapest way that their counted states allow, which may leave a hole (h⁺) or an electron (e⁻) to the crystal. At a given Fermi level each has its own stable charge, and electrons come and go at that level. A neutral defect is the lowest of its neutral state and its charged ones with their carriers given to the crystal, at the band's edge or self-trapped. Each charge has the lowest sites, shape and spin that were found for it, so a level may join states on unlike sites. Levels are thermodynamic. Stable charges, structures and unlabelled values are HSE06's. A level at or just beyond an edge is of a localised state, and may lie inside the real gap, above all where HSE06's is too narrow. Another functional's values are for the same charges, from its own valence band, and may lie outside its own gap. They're left out where no such state was obtained in it, or its lowest isn't counted. A state isn't counted if a carrier has over 30% of its weight spread on the far half of the atoms, so shallow, hydrogen-like levels are missing, and such a donor or acceptor shows as charged across the gap. Nor is one in which the host breaks down at an extreme charge, by joining its anions with more holes than the parts bring or by further atoms leaving their sites, though most that have a milder charge's shape do count, as do most pairs with v_O at +2. Such states weren't searched in full. A state's energy is its cell's less the perfect cell's, with its electrons exchanged at the valence band's top and no reservoir for its atoms. Its nearest atoms are in Å from its middle. An atom's moment is the spin in its share of the cell, which can be a neighbour's dangling bond's. A small v is a vacancy.", "band_gap_eV": {"HSE06": 4.18, "PBE0": 4.9, "r2SCAN": 3.03}, "binding_energies": {"at_fixed_charge": [{"reaction": "Hf_Ga(+1) + Zr_Ga(+1) → Hf_Ga–Zr_Ga(+2)", "binding_eV": {"HSE06": -0.28, "PBE0": -0.28, "r2SCAN": -0.26, "r2SCAN_in_the_large_cell": -0.23}}], "by_fermi_level_in_HSE06": [{"fermi_level": "the host's own trapped hole's", "reaction": "Hf_Ga(+1) + Zr_Ga(+1) → Hf_Ga–Zr_Ga(+2)", "binding_eV": {"HSE06": -0.28}}, {"fermi_level": "mid-gap", "reaction": "Hf_Ga(+1) + Zr_Ga(+1) → Hf_Ga–Zr_Ga(+2)", "binding_eV": {"HSE06": -0.28}}, {"fermi_level": "the conduction band's bottom", "reaction": "Hf_Ga(+1) + Zr_Ga(+1) → Hf_Ga–Zr_Ga(+2)", "binding_eV": {"HSE06": -0.28}}], "between_neutral_defects_in_HSE06": {"binding_eV": {"HSE06": -0.28}, "with_their_carriers_in_the_crystal": ["Hf_Ga–Zr_Ga(+2)", "Hf_Ga(+1)", "Zr_Ga(+1)"]}}, "stable_charges_in_HSE06": [2], "charge_transition_levels": [], "parts_alone": {"Hf_Ga": {"stable_charges_in_HSE06": [1], "charge_transition_levels": []}, "Zr_Ga": {"stable_charges_in_HSE06": [1], "charge_transition_levels": []}}, "states": [{"method": "HSE06", "charge": 2, "stable_for_fermi_levels_eV": [0.0, 4.18], "net_spin_μB": 0, "structure": "One Hf lies on a 6-fold site of Ga, with 6 O at 2.00 to 2.17 Å. One Zr lies on a 6-fold site of Ga, with 6 O at 2.00 to 2.20 Å. Those two atoms are 3.32 Å apart.", "energy_eV": {"HSE06": -12354.59}, "of_which_Kumagai_Oba_correction_eV": 1.104, "nearest_atoms": ["Hf -0.91 0.78 -1.14", "Zr 0.91 -0.78 1.14", "O 0.52 -2.39 2.26", "O -0.53 2.38 -2.29", "O -2.90 0.77 -1.42", "O 2.91 -0.77 1.39", "O 0.53 0.87 2.24", "O -0.54 -0.85 -2.27", "O 1.08 0.76 -0.41", "O -1.09 -0.75 0.38", "O -1.02 2.30 0.38", "O 1.01 -2.30 -0.41"], "next_state_found": {"method": "HSE06", "higher_by_eV": {"HSE06": 0.11}, "net_spin_μB": 0, "structure": "One Hf lies on a 6-fold site of Ga, with 6 O at 1.99 to 2.17 Å. One Zr lies on a 6-fold site of Ga, with 6 O at 1.99 to 2.20 Å. Those two atoms are 3.22 Å apart."}}], "search": {"charges_tried": [0, 1, 2], "r2SCAN_relaxations_in_the_small_cell": 265, "r2SCAN_relaxations_in_the_main_cell": 13, "HSE06_relaxations": 2}, "host_crystal": {"lattice": "relaxed in r²SCAN", "primitive_cell_Å": ["0.0000 3.0389 0.0000", "-1.3883 0.0000 5.6397", "6.1273 -1.5195 0.0024"], "atoms_Å": ["Ga 0.7000 0.0000 1.6630", "Ga 4.0390 1.5195 3.9792", "Ga 3.9246 0.0000 1.0480", "Ga 0.8144 1.5195 4.5941", "O 1.1667 0.0000 3.4363", "O 3.5723 1.5195 2.2059", "O 2.0360 0.0000 0.3591", "O 2.7030 1.5195 5.2830", "O 5.0319 0.0000 4.2674", "O -0.2929 1.5195 1.3748"], "static_permittivity_in_r2SCAN_xx_yy_zz": [10.2, 10.4, 12.2], "supercells": {"small": {"atoms": 80, "nearest_image_Å": 9.5}, "main": {"atoms": 170, "nearest_image_Å": 12.6, "matrix": [[-2, -2, -1], [-4, 1, 0], [1, -1, -2]], "k_point": [0.23, -0.188, -0.083]}, "large": {"atoms": 340, "nearest_image_Å": 16.3}}}, "notes_on_the_results": {"notes_with_values_in_HSE06_unless_they_name_another_method": ["In HSE06 the host traps a hole by itself, 0.24 eV from the band's edge, so a further one that a defect holds no more than 0.05 eV deeper isn't counted."]}, "run_times": ["search of many r²SCAN relaxations, four at a time, in the small cell, 7 runs (80 atoms): 868 to 2,283 s each on 16 vCPUs (AMD EPYC).", "r²SCAN relaxation, in the main cell, 14 runs: 52 to 236 s each on 8 vCPUs (AMD EPYC).", "HSE06 band edges, in the primitive cell (10 atoms): 16 s on 32 vCPUs (AMD EPYC).", "r²SCAN band edges, in the primitive cell, 2 runs (10 atoms): 4 to 44 s each on 32 vCPUs (AMD EPYC).", "HSE06 relaxation, in the main cell, 3 runs: 7 s each on one H100.", "r²SCAN relaxation, in the large cell: 58 s on 32 vCPUs (AMD EPYC).", "r²SCAN relaxation, in the large cell: 6 s on one H100.", "PBE0 relaxation, in the main cell, 2 runs: 6 to 7 s each on one H100.", "PBE0 band edges, in the primitive cell (10 atoms): 13 s on 32 vCPUs (AMD EPYC)."]}